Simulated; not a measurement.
{"formula": "NbS3", "space_group": "P-1", "property": "point defect", "of": {"defect": "F on S's site", "site": ["S", "2i", 0.0352, 0.133, 0.837]}, "method": {"name": "DD-RSH-CAM supercell at one k-point, with the atoms held where r²SCAN+rVV10 left them after a search in PBEsol, and corrected for its size", "program": "VASP 6.6.1, with our DFT code for the band gap and the permittivities, and pydefect 0.10.1 for the correction", "known_error": "Seventeen donors' levels were 0.19 eV from measured ones on average, but the six deeper than 0.1 eV were 0.4 off and the worst 1.7."}, "notes": ["VASP then ran DD-RSH-CAM on three of the defect's structures and on the perfect cell, with the atoms held. Those are the states that were stable in r²SCAN or might become so, and the hybrid hasn't tested any other charge. The valence-band top is the perfect cell's highest level, moved by r²SCAN's step from its k-point to the true top, and the gap of 1.1 eV is DD-RSH-CAM's by our DFT code. DD-RSH-CAM's share of exact exchange falls from 100% at short range to 11% at long range, which is the inverse of the crystal's electronic permittivity, and is half way between at 0.4 Å. Where a band edge is made of d levels whose shell isn't full, DD-RSH-CAM's gap can be far too wide: by 1 to 3 eV in the monoxides from MnO to NiO (Liu et al., 2020, J. Phys.: Condens. Matter 32, 015502). In our tests it is 0.7 eV too wide in TiO₂, whose shell is empty, and in LiCoO₂, whose cobalt has no moment, it is 6.5 eV where HSE06 gives 4.2.", "Each charge's spin was chosen at a k-point that splits degenerate levels, and in PBEsol unless another came close there, so a higher one may be the true one. Only the nearest neighbours are listed, so longer bonds may be left out."], "caution": "Some of these results are doubtful; see the notes after them.", "values": {"host_band_gap_eV": 1.1, "stable_charges": [1, 0, -1], "transition_levels": [{"charges": "+1/0", "above_valence_band_eV": 0.34, "below_conduction_band_eV": 0.77}, {"charges": "0/-1", "above_valence_band_eV": 0.8, "below_conduction_band_eV": 0.31}]}, "structure": {"cell": {"a": 4.995, "b": 6.755, "c": 9.184, "alpha": 90.07, "beta": 97.19, "gamma": 90.02}, "sites": [["Nb", "2i", 0.2137, 0.0973, 0.3447], ["Nb", "2i", 0.2166, 0.6492, 0.3537], ["S", "2i", 0.0244, 0.6229, 0.8127], ["S", "2i", 0.0352, 0.133, 0.837], ["S", "2i", 0.26, 0.3661, 0.544], ["S", "2i", 0.2651, 0.8856, 0.5633], ["S", "2i", 0.3661, 0.8678, 0.1564], ["S", "2i", 0.3779, 0.3764, 0.1857]], "relaxed_in": "r²SCAN+rVV10", "starting_structure": "a calculated one from the Materials Project"}, "ground_state": {"method": "r²SCAN+rVV10", "program": "our DFT code", "energy_above_hull_meV_per_atom": 21, "magnetic_order": "none"}, "notes_on_the_results": {"notes": ["Charges from +1 to −1 were calculated, in a supercell of 64 atoms whose images lie 11.4 Å apart. There, at one mean-value k-point, away from Γ, VASP relaxed 13 defect structures with PBEsol, and then, with r²SCAN+rVV10, the best at each charge that the defect held. A relaxation stops, often at its first step in the second functional, once it is predicted to gain under 4 meV more in the first or 8 meV in the second, and that gain is counted. One that runs out of steps may have up to 50 meV left. The size correction (after Kumagai and Oba) uses a static permittivity of 6.5 to 13.2 by axis. Of three sites it is on the one that is lowest at a charge of +1, by 0.08 and 1.01 eV in PBEsol. Its other charges were started only there, and on another site its levels may differ. Of the six sites that S has, only three were calculated.", "As the Fermi level rises through the gap, the defect's charge goes from +1 to 0, then −1. (+1/0) lies 0.34 eV above the valence-band top and 0.77 eV below the conduction-band bottom. (0/−1) lies 0.80 eV above the valence-band top and 0.31 eV below the conduction-band bottom.", "Counting from the valence-band top, the study from r²SCAN+rVV10's energies, in HSE06's gap of 1.1 eV, has (+1/0) at 0.43 eV; (0/−1) at 0.78 eV. That puts (+1/0) 0.66 eV and (0/−1) 0.31 eV below HSE06's conduction-band bottom.", "At a charge of +1, with two unpaired electrons and 65% of the atoms' spin on four Nb, it has 2 Nb at 2.21 Å and 1 S at 2.62 Å, where S had 1 S at 2.01 Å, and lies 0.8 Å off the site. At a charge of 0, with one unpaired electron and 73% of the atoms' spin on two Nb, it has 2 Nb at 2.21 Å and 2 S at 2.61 to 2.69 Å, where S had 1 S at 2.01 Å, and lies 0.8 Å off the site. At a charge of −1, it has 2 Nb at 2.20 Å and 2 S at 2.66 Å, where S had 1 S at 2.01 Å, and lies 0.7 Å off the site.", "In r²SCAN another spin lay about as low at a charge of +1. The hybrid wasn't run with that spin, so such a charge may be more stable than it seems here.", "The remaining notes are on the crystal's structure and ground state.", "The crystal lies 21 meV per atom above another structure of this formula, one from the Materials Project in space group P2_1/m.", "In r²SCAN+rVV10, a gap as narrow as this crystal's is often half the real one, or less."]}, "run_times": {"this_property": ["Our DFT code, r²SCAN DFPT permittivity and Born charges with their ground state (16 atoms, 128 k-points, further k-points of its own for the field's response): 6.7 min on 16 vCPUs (Intel Xeon).", "Our DFT code, RPA@r²SCAN dielectric matrix at one q-point with its ground state (16 atoms, 2 k-points, 1,282 empty bands, 150 eV screening cutoff): 70 s on 16 vCPUs (AMD EPYC).", "Our DFT code, DD-RSH-CAM single point (16 atoms, 64 k-points): 2.6 min on 32 vCPUs (AMD EPYC).", "Our DFT code, DD-RSH-CAM's screened stand-in single point with band energies (16 atoms, 64 k-points, bands at 6 k-points): 4.0 min on 32 vCPUs (AMD EPYC).", "Our DFT code, r²SCAN single point, 2 runs (16 atoms): 10 s (36 k-points) and 17 s (128 k-points) on 4 vCPUs.", "Our DFT code, r²SCAN single point with band energies, 2 runs (16 atoms, 84 k-points): 8 s (bands at 76 k-points) and 23 s (bands at 230 k-points) on 16 vCPUs.", "Our DFT code, r²SCAN single point with band energies, 3 runs (16 atoms): from 12 s (84 k-points, bands at 30 k-points) to 19 s (84 k-points, bands at 15 k-points) on 4 vCPUs, summing to 49 s.", "Our DFT code, HSE06 single point with band energies (16 atoms, 64 k-points, bands at 5 k-points): 87 s on 32 vCPUs (AMD EPYC).", "Our DFT code, r²SCAN DFPT Γ-point phonons, permittivity and Born charges with their ground state (16 atoms, 128 k-points, further k-points of its own for the field's response): 3.3 min on 16 vCPUs (AMD EPYC).", "pydefect, finite-size charge corrections, 16 runs: 2 to 3 s each on 4 vCPUs, summing to 34 s.", "Its runs, timed or not, include those on the perfect crystal, and the semilocal search for the defect's structures."]}}